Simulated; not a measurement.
{"reaction": "[GeH2]2 → 2 GeH2", "what": "Splitting the dimer of germylene, in the gas", "about": "Each species is calculated as one uncharged molecule in vacuum, in its lowest form found, whatever its form in a real solid, liquid or vapour. Molecules are chosen to fill series, and some have never been made.", "series": ["Splitting the dimer of MH2, in the gas", "Splitting the dimer of GeZ2, in the gas"], "method": {"program": "The DFT code, in Gaussian basis sets, with all electrons and scalar relativity (X2C).", "structures": "Shapes, conformers and spins were searched with the learned potential OrbMol-v2. The lowest few of each spin were then relaxed in PBE0-D3(BJ), which also gave the harmonic vibrations. That used x2c-TZVPPall on C and H, and the energies' basis on other atoms.", "energies": "Single points on those structures, each with a search for lower electronic states, in x2c-TZVPPall (quadruple zeta from K on) with added diffuse functions, and with no counterpoise correction. Open shells are unrestricted, and so is a singlet where that lowers it. Each species has the spin that is lowest in ωB97M-V, which is the main method. ωB97M(2) is a double hybrid.", "CCSD(T)": "On restricted Hartree–Fock orbitals, in x2c-TZVPPall, plus MP2's change on going to x2c-QZVPPall with added diffuse functions. Hf to Hg instead have cc-pwCVTZ-PP and cc-pwCVQZ-PP, with core potentials. The valence is correlated, with any shells just under it, and the rest is frozen. It isn't extrapolated to a complete basis.", "thermal_terms": "An ideal gas at 1 bar, of rigid rotors with PBE0-D3(BJ)'s unscaled harmonic vibrations. The entropy of modes under about 100 cm⁻¹ is damped by Grimme's formula. Only one conformer counts, so entropies and free energies of floppy molecules are rough. All the methods share these terms, and the spin–orbit shift.", "charges_and_bond_orders": "Intrinsic charges and spin populations come from the DFT code's own form of intrinsic atomic orbitals, and bond orders are Wiberg–Mayer indices in similar orbitals.", "spin_orbit_coupling": "Only degenerate radicals' first-order lowering is counted, from their PBE0 orbitals, or for a free atom from the DFT code's built-in PBE atom."}, "check_against_measurements": "This reaction counts as unchecked, as the check had too few cases like it. On 20 measured enthalpies of splitting dimers (halides of Li, Na, K, Al, Ga, In, Sn and Fe, and Al2Me6), ωB97M-V is off by a mean of 5 kJ/mol (3.1%), and passes the marks that were set beforehand.", "check_of_the_search": "Of 139 random reactions that were searched again, with 2.5 times the effort and other random starts, 0 of 263 species and 2 of 32 saddles came out over 4 kJ/mol lower. The largest fall in a barrier was 41 kJ/mol (13%). The reaction enthalpies moved by a mean of 0.1 kJ/mol (0.04%). That leaves out 1 whose repeat hadn't ended.", "doubts": ["Some of these results are doubtful; see the notes after them."], "products_less_reactants": {"enthalpy_at_298_K_kJ_per_mol": {"ωB97M-V": 156.8, "PBE0-D3(BJ)": 197.6, "r²SCAN-D4": 214.1, "ωB97M(2)": 178.7, "CCSD(T)": 188.3}, "agreement": "The 5 values agree on its sign. They span 57 kJ/mol, or 37% of ωB97M-V's.", "its_parts_kJ_per_mol": {"ωB97M-V electronic energy": 170.8, "spin–orbit shift": 0.0, "PBE0-D3(BJ) zero-point energy": -19.0, "heating to 298 K": 5.0}, "PBE0-D3(BJ)_entropy_at_298_K_J_per_mol_K": 148, "ωB97M-V_Gibbs_energy_at_1_bar_kJ_per_mol": {"298 K": 113, "500 K": 83, "700 K": 55}, "D3(BJ)_dispersion's_part_of_PBE0's_value_kJ_per_mol": 5.4}, "ceilings_on_the_rate": {"method": "A rough ceiling, as no path was searched: the equilibrium constant, times the rate at which the two products would rejoin if every collision of hard spheres 5 Å across did so, and at most kT/h. A barrier to rejoining, a change of spin or the need to line up makes the real rate lower, perhaps by powers of ten. It's the forward rate alone, in the high-pressure limit, so a small molecule at a reactor's pressure can be far slower, and a surface far faster. The rates aren't checked against measurements, and an error of 10 kJ/mol changes one 8-fold at 300 °C. The methods share their entropies, whose error can be tenfold too, and isn't in the spread.", "200 °C": {"log10_of_the_rate_per_s": {"ωB97M-V": -0.1, "PBE0-D3(BJ)": -4.6, "r²SCAN-D4": -6.5, "ωB97M(2)": -2.5, "CCSD(T)": -3.6}, "spread_across_methods_in_powers_of_ten": 6.3, "in_ωB97M-V": {"set_by": "the products' parting", "ΔH_kJ_per_mol": 155, "log10_of_the_prefactor_of_exp(−ΔH/RT)_per_s": 17.0}}, "300 °C": {"log10_of_the_rate_per_s": {"ωB97M-V": 2.8, "PBE0-D3(BJ)": -0.9, "r²SCAN-D4": -2.4, "ωB97M(2)": 0.8, "CCSD(T)": -0.1}, "spread_across_methods_in_powers_of_ten": 5.2, "in_ωB97M-V": {"set_by": "the products' parting", "ΔH_kJ_per_mol": 154, "log10_of_the_prefactor_of_exp(−ΔH/RT)_per_s": 16.9}}, "400 °C": {"log10_of_the_rate_per_s": {"ωB97M-V": 4.9, "PBE0-D3(BJ)": 1.7, "r²SCAN-D4": 0.4, "ωB97M(2)": 3.2, "CCSD(T)": 2.4}, "spread_across_methods_in_powers_of_ten": 4.4, "in_ωB97M-V": {"set_by": "the products' parting", "ΔH_kJ_per_mol": 153, "log10_of_the_prefactor_of_exp(−ΔH/RT)_per_s": 16.8}}}, "species": [{"species": "[GeH2]2", "name": "germanium dihydride dimer", "formula": "H4Ge2", "spin": "singlet", "starts_relaxed": {"by the learned potential": 48, "by DFT, until clearly higher": 6}, "in_PBE0-D3(BJ)": {"bonds_to_the_centre": [{"ligand": "H", "count": 4, "distances_Å": {"Ge–H": 1.533}, "bond_order": 0.96, "relaxed_force_constant_N_per_m": 257, "ligand's_intrinsic_charge_e": -0.06}], "angles_degrees": {"H–Ge–H": [109]}, "distance_between_the_centres_Å": 2.262, "bond_order_between_the_centres": 1.82, "centre's_charge_e": {"intrinsic": 0.11, "Bader": 0.64}, "dipole_moment_D": 0.01, "highest_filled_level_eV": -6.27, "orbital_gap_eV": 3.74, "zero_point_energy_kJ_per_mol": 75.8, "entropy_at_298_K_J_per_mol_K": 293, "strongest_harmonic_infrared_bands_[cm⁻¹,km/mol]": [[310, 12], [347, 45], [870, 185], [2106, 192], [2136, 218]], "atoms_Å": "Ge 0.000 0.000 0.000; H 1.530 -0.040 -0.084; H -0.427 -0.404 1.417; Ge -0.991 1.849 -0.846; H -2.522 1.893 -0.761; H -0.564 2.258 -2.261"}}, {"species": "GeH2", "name": "germylene", "formula": "H2Ge", "spin": "singlet", "spins_tried": ["singlet", "triplet"], "starts_relaxed": {"by the learned potential": 18, "by DFT, until clearly higher": 6}, "in_PBE0-D3(BJ)": {"bonds_to_the_centre": [{"ligand": "H", "count": 2, "distances_Å": {"Ge–H": 1.589}, "bond_order": 0.99, "relaxed_force_constant_N_per_m": 214, "ligand's_intrinsic_charge_e": -0.1}], "angles_degrees": {"H–Ge–H": [91]}, "centre's_charge_e": {"intrinsic": 0.2, "Bader": 0.81}, "dipole_moment_D": 0.24, "highest_filled_level_eV": -6.96, "orbital_gap_eV": 3.93, "zero_point_energy_kJ_per_mol": 28.4, "entropy_at_298_K_J_per_mol_K": 220, "strongest_harmonic_infrared_bands_[cm⁻¹,km/mol]": [[932, 56], [1906, 318], [1917, 357]], "atoms_Å": "Ge 0.000 0.000 0.000; H 1.074 0.072 -1.170; H 0.936 -0.985 0.825"}}], "notes_on_the_results": {"doubts": ["ωB97M-V's reaction energy is 32 kJ/mol below CCSD(T)'s 202 (both electronic), so the main value is unsure."], "remarks": ["The dimer is held by a bond between its centres, with no bridge."]}, "run_times": ["search over shapes, conformers and spins, with the learned potential OrbMol-v2, 2 runs (3 to 6 atoms): 16 to 49 s each on 4 vCPUs (AMD EPYC).", "PBE0-D3(BJ) relaxations and vibrations, in the DFT code, 2 runs (3 to 6 atoms): 26 to 189 s each on 4 vCPUs (AMD EPYC).", "single points in four functionals, with PBE0's charges and bond orders, in the DFT code, 2 runs (3 to 6 atoms): 13 to 70 s each on 4 vCPUs (AMD EPYC).", "CCSD(T) in a triple-zeta basis, and MP2 in a quadruple-zeta one, in the DFT code (6 atoms): 16 s on 8 vCPUs (AMD EPYC).", "CCSD(T) in a triple-zeta basis, and MP2 in a quadruple-zeta one, in the DFT code (3 atoms): 5 s on 4 vCPUs (AMD EPYC)."]}